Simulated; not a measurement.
{"formula": "SnO2", "space_group": "P4_2/mnm", "property": "band gap", "method": {"name": "HSE06, without phonons or spin–orbit coupling, but for the values that name the coupling", "program": "dft", "known_error": "In our tests on 31 oxides and halides of Zn, Cd, Ga, In, Ge, Sn or Sb, HSE06's gap was nearly always narrower than the measured one, by 0.55 eV on average."}, "notes": ["The change that spin–orbit coupling makes to the gap is from HSE06 made self-consistent with it."], "structure": {"cell": {"a": 4.76, "c": 3.201}, "sites": [["Sn", "2a", 0, 0, 0], ["O", "4f", 0.3059, 0.3059, 0]], "relaxed_in": "r²SCAN", "starting_structure": "a measured one from the Crystallography Open Database"}, "values": {"band_gap_eV": 2.84, "gap_type": "direct", "valence_top_at": "Γ", "conduction_bottom_at": "Γ", "least_direct_gap_eV": 2.84, "band_gap_with_spin_orbit_eV": 2.85, "least_direct_gap_with_spin_orbit_eV": 2.85}, "measured": ["The measured band gap is about 3.59 eV, with the exciton binding energy added, at an unstated temperature, by two-photon absorption, taken here to be of the form with space group P4_2/mnm (assessed by Schleife et al., Physical Review B, 2011).", "A measured gap includes the effects of vibrations and of spin–orbit coupling, which usually narrow it, and an optical one is lower again by the exciton's binding. Where the gap is indirect, a value that isn't said to be direct or indirect may be the lowest direct gap.", "Measured: band gap 3.6 eV (n-type).", "Measured: band gap 3.6 eV (tetragonal).", "Measured: band gap 3.6 eV (rutile, single crystal).", "Measured: band gap 3.5 eV (n-type electrode).", "Measured: band gap 3.6 eV (bulk).", "Measured: band gap 3.6 eV (300 K, optical)."], "ground_state": {"method": "r²SCAN", "program": "dft", "energy_above_hull_meV_per_atom": 0, "band_gap_eV": 1.77, "band_gap_with_spin_orbit_eV": 1.77, "magnetic_order": "none"}, "run_times": {"this_property": ["HSE06 single point, 2 runs (6 atoms): 3 s (54 k-points) and 31 s (175 k-points) on 16 vCPUs.", "HSE06+SOC single point (6 atoms, 54 k-points): 15 s on 16 vCPUs (AMD EPYC).", "Together these used 13 vCPU-minutes."]}}